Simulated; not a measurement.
{"formula": "KLi3PbO4", "space_group": "P-1", "property": "spin–orbit splittings at the band edges", "method": {"name": "r²SCAN with spin–orbit coupling", "program": "dft", "known_error": "In our tests on 11 semiconductors with no atom heavier than tellurium, r²SCAN's split-off energies were typically 5% under the measured ones (in Carrier and Wei, arXiv:cond-mat/0403409), while its gaps are usually too narrow, and its spin splittings have had only one test against measurement (Sakano et al., arXiv:1205.3005)."}, "notes": ["The bands, and so the gap, were made self-consistent with spin–orbit coupling, with no atom moved.", "The crystal has an inversion, which with time reversal keeps every level twofold, so no band's spins are split.", "Coordinates of k are in the reciprocal axes of the conventional cell.", "The remaining notes are on the crystal's structure and ground state.", "The gap in r²SCAN is typically 20 to 30% too narrow, by our tests."], "structure": {"cell": {"a": 5.934, "b": 5.919, "c": 6.942, "alpha": 71.9, "beta": 73.08, "gamma": 88.25}, "sites": [["K", "2i", 0.011, 0.4888, 0.25], ["Li", "2i", 0.1279, 0.0514, 0.0927], ["Li", "2i", 0.1644, 0.0661, 0.5531], ["Li", "2i", 0.4607, 0.6834, 0.8452], ["Pb", "2i", 0.4936, 0.2435, 0.7037], ["O", "2i", 0.1719, 0.8807, 0.3657], ["O", "2i", 0.2328, 0.9397, 0.8327], ["O", "2i", 0.3281, 0.3446, 0.9702], ["O", "2i", 0.3615, 0.3622, 0.4353]], "relaxed_in": "r²SCAN", "starting_structure": "a measured one from the Crystallography Open Database"}, "values": {"r²SCAN_gap_without_the_coupling_eV": 2.09, "r²SCAN_gap_with_the_coupling_eV": 2.11, "valence_top_at": "near k = (0.12, −0.13, 0.29)", "conduction_bottom_at": "Γ", "valence_spin_splitting_meV": 0, "valence_spin_splitting_coefficient_α_eV_Å": 0, "conduction_spin_splitting_meV": 0, "conduction_spin_splitting_coefficient_α_eV_Å": 0}, "ground_state": {"method": "r²SCAN", "program": "dft", "energy_above_hull_meV_per_atom": 0, "magnetic_order": "none"}, "notes_on_the_results": {"notes": ["Without the coupling, neither edge is a threefold level that lies clear of the other bands, so no split-off energy is given."]}, "run_times": {"this_property": ["r²SCAN+SOC single point with band energies (18 atoms, 48 k-points, with a search for the band edges over many further k-points): 15 s on 16 vCPUs (AMD EPYC)."]}}